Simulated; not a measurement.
{"formula": "Bi4MgTe7", "space_group": "P-3m1", "property": "dielectric response", "method": {"name": "r²SCAN perturbation theory for the field, and r²SCAN+rVV10 finite displacements for the vibrations, at 0 K", "program": "dft", "known_error": "In our tests of r²SCAN on salts of Pb or Bi, without spin–orbit coupling, the static permittivity was typically 17% from the measured one and up to 68% (12 crystals), and the electronic permittivity was typically 26% too low where it was over 10 (6 crystals)."}, "notes": ["The indices and the reflectance, at normal incidence, hold well below the gap and above the vibrations, and the polarisability is by Clausius and Mossotti's relation. A single permittivity is a mean over directions, and the single index and the reflectance follow from the mean electronic permittivity. The principal indices are listed lowest first, and the birefringence is their spread.", "Tensors have x along a and y in the plane of a and b, and a Born tensor is that of the atom at its site's listed position, with a row for each direction of the field. An element's sites are numbered in the structure's order.", "The listed frequencies are harmonic, at Γ and transverse, with each degenerate set given once. Stability away from Γ wasn't calculated.", "The remaining notes are on the crystal's structure and ground state.", "The ground state's two gaps alone don't show whether spin–orbit coupling has inverted the bands.", "Without spin–orbit coupling, the gap in r²SCAN+rVV10 of a compound of Pb, Bi or Po can be far wider than the real one, as it is in PbTe and Bi₂Te₃.", "With spin–orbit coupling a gap in r²SCAN+rVV10 is usually too narrow, unless the bands are inverted, so it needn't be nearer the real one than the gap without."], "caution": "Some of these results are doubtful; see the notes after them.", "structure": {"cell": {"a": 4.366, "c": 24.413}, "sites": [["Bi", "2d", "1/3", "2/3", 0.152], ["Bi", "2d", "1/3", "2/3", 0.416], ["Mg", "1a", 0, 0, 0], ["Te", "1b", 0, 0, 0.5], ["Te", "2c", 0, 0, 0.2219], ["Te", "2d", "1/3", "2/3", 0.6547], ["Te", "2d", "1/3", "2/3", 0.9342]], "relaxed_in": "r²SCAN+rVV10", "starting_structure": "a calculated one, made by putting other elements into a structure from the Materials Project or the Crystallography Open Database and relaxing it with the learned potential PET-OMat"}, "values": {"static_permittivity": 58.4, "electronic_permittivity": 19.3, "ionic_permittivity": 39.2, "refractive_index": 4.39, "principal_refractive_indices": [3.877, 4.623, 4.623], "birefringence": 0.746, "reflectance_below_the_gap": 0.395, "electronic_polarisability_Å3_per_formula_unit": 82.6, "static_permittivity_tensor": [[76.7, 0, 0], [0, 76.7, 0], [0, 0, 21.8]], "electronic_permittivity_tensor": [[21.4, 0, 0], [0, 21.4, 0], [0, 0, 15.0]], "born_charges_e": [{"site": "Bi1", "mean": 5.01, "tensor": [[6.17, 0, 0], [0, 6.17, 0], [0, 0, 2.69]]}, {"site": "Bi2", "mean": 5.67, "tensor": [[7.16, 0, 0], [0, 7.16, 0], [0, 0, 2.69]]}, {"site": "Mg", "mean": 3.93, "tensor": [[3.8, 0, 0], [0, 3.8, 0], [0, 0, 4.2]]}, {"site": "Te1", "mean": -4.95, "tensor": [[-5.6, 0, 0], [0, -5.6, 0], [0, 0, -3.65]]}, {"site": "Te2", "mean": -2.64, "tensor": [[-3.5, 0, 0], [0, -3.5, 0], [0, 0, -0.91]]}, {"site": "Te3", "mean": -3.12, "tensor": [[-4.26, 0, 0], [0, -4.26, 0], [0, 0, -0.83]]}, {"site": "Te4", "mean": -4.41, "tensor": [[-4.66, 0, 0], [0, -4.66, 0], [0, 0, -3.91]]}], "infrared_active_frequencies_cm-1": [15, 21, 55, 73, 90, 101, 105, 116, 139, 147, 169, 220], "permittivity_that_each_adds": [0.41, 0.01, 18.4, 13.3, 0.77, 3.26, 0.04, 0.29, 0.61, 0.01, 1.52, 0.58], "other_optical_frequencies_cm-1": [27, 38, 43, 59, 65, 107, 110, 118, 149, 150], "highest_polar_longitudinal_frequency_cm-1": 234}, "ground_state": {"method": "r²SCAN+rVV10", "program": "dft", "energy_above_hull_meV_per_atom": 4, "magnetic_order": "none"}, "notes_on_the_results": {"notes": ["The least direct gap is only 0.82 eV in r²SCAN+rVV10, whose gaps are usually too narrow, and spin–orbit coupling is left out, so the electronic permittivity and the figures that follow from it may be far off.", "Of the 39.2 that the ions add to the mean permittivity, 18.4 comes from the vibration at 55 cm⁻¹ (kinetic energy 62% Te and 36% Bi), 13.3 from that at 73 cm⁻¹ (64% Te and 36% Bi) and 3.26 from that at 101 cm⁻¹ (81% Te and 13% Bi). The lowest vibration that adds 0.1 or more is at 15 cm⁻¹ (57% Bi and 42% Te), and adds 0.41. The polar vibrations' mean frequency, weighted by what each adds and taken over inverse squares, is 60 cm⁻¹.", "The lowest optical vibration's kinetic energy is 57% Bi and 42% Te, and the highest one's 93% Mg.", "The lowest frequency is too near zero to tell whether the crystal would distort, since for such a vibration a real one under 20 cm⁻¹ can't be told from an imaginary one.", "Spin–orbit coupling more than halves the gap in r²SCAN+rVV10, so these values, which leave it out, may be far off.", "The structure's symmetry forbids piezoelectricity."]}, "run_times": {"this_property": ["r²SCAN+rVV10 finite-difference Γ-point phonons with their ground state (12 atoms, 98 k-points): 99 s on 16 vCPUs (AMD EPYC).", "r²SCAN DFPT permittivity and Born charges with their ground state (12 atoms, 98 k-points, 200-point k-mesh for the density and further k-points of its own for the field's response): 2.6 min on 16 vCPUs (AMD EPYC).", "Together these used 68 vCPU-minutes."]}}